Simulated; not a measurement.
{"formula": "Ca3Tm2UN6", "space_group": "C2/m", "property": "refractive index and optical absorption", "method": {"name": "r²SCAN by independent particles, moved to HSE06's gap, without excitons, local fields, phonons or spin–orbit coupling", "program": "our DFT code", "known_error": "We have no test with 4f electrons held in the core, and in our tests on 54 other crystals with direct gaps over 1.2 eV, it missed the refractive index measured below the gap by 3% on average."}, "notes": ["The onsets share the error of HSE06's gap. In our three tests on gaps that end in an empty f level, HSE06 without spin–orbit coupling lay 0 to 1.1 eV above the measured optical gap.", "Coordinates of k are in the reciprocal axes of the conventional cell.", "The remaining notes are on the crystal's structure and ground state.", "Tm is calculated as trivalent, with its 4f electrons held in the core, so their moment and levels are left out. Its PAW file is pslibrary's, regenerated with an added f projector that was set by agreement with VASP.", "Tm's empty 4f level may really lie below the conduction band, and narrow the gap.", "In our tests against measurement, r²SCAN bound U₂N₃ too strongly, by 0.12 to 0.15 eV per atom, though it had UN's formation energy right.", "The gap in r²SCAN is typically 20 to 30% too narrow, by our tests.", "With spin–orbit coupling a gap in r²SCAN is usually too narrow, so it needn't be nearer the real one than the gap without.", "The ground state's values with spin–orbit coupling are our DFT code's without it, plus the changes that VASP finds in r²SCAN, since our DFT code can't add it with our PAW files that hold 4f electrons in the core."], "caution": "The crystal's structure or ground state is in some doubt; see the notes after the results.", "structure": {"cell": {"a": 5.931, "b": 10.278, "c": 5.994, "beta": 109.27}, "sites": [["Ca", "2a", 0, 0, 0], ["Ca", "4g", 0, 0.3318, 0], ["Tm", "4h", 0, 0.1667, 0.5], ["U", "2d", 0, 0.5, 0.5], ["N", "4i", 0.2596, 0, 0.7143], ["N", "8j", 0.23, 0.3428, 0.7188]], "relaxed_in": "r²SCAN", "starting_structure": "a calculated one from the Alexandria database"}, "values": {"refractive_index_at_long_wavelengths": 2.51, "electronic_permittivity": 6.28, "refractive_index_at_589_nm": 2.68, "refractive_index_at_589_nm_by_polarisation": {"perpendicular to the ab plane": 2.58, "along b": 2.73, "along a": 2.73}, "birefringence_at_long_wavelengths": 0.116, "birefringence_at_589_nm": 0.15, "abbe_number": 9.6, "onset_of_direct_absorption_at_1_per_μm_eV": 2.86, "onset_above_band_gap_eV": 0.06, "onset_of_direct_absorption_at_10_per_μm_eV": 3.04, "direct_absorption_at_589_nm_per_μm": 0, "efficiency_of_an_ideal_solar_cell_0.5_μm_thick_by_direct_absorption_percent": 6.0}, "ground_state": {"method": "r²SCAN", "program": "our DFT code", "energy_above_hull_meV_per_atom": 0, "magnetic_order_without_4f_moments": "none"}, "notes_on_the_results": {"notes": ["Every transition is moved up by 1.08 eV, which makes the least direct gap 2.86 eV, as in HSE06. The band gap in HSE06 is 2.80 eV, and without phonons nothing is absorbed between the two.", "The transition across r²SCAN's least direct gap, at a point near k = (0.63, 0.08, −0.36), is weak: its Kane energy 2|p|²/m is 0.11 eV, as a mean over polarisations. No transition at that point up to 3.0 eV higher has a mean Kane energy of 1 eV.", "The polarisations' onsets lie close together: their spread, from where one reaches 1 per μm to where all do, is 0.05 eV.", "Up to 10 eV, the mean ε₂, smoothed by 0.1 eV, has peaks of 6.4 at 3.8 eV, 7.0 at 4.8 eV and 6.3 at 6.2 eV.", "Sunlight (AM1.5G) offers 3.1 mA/cm² above the band gap of 2.80 eV, of which a film 500 nm thick on a mirror, with no reflection at its front, absorbs 2.6 by direct transitions. With only the radiative loss of a perfect absorber with that gap, a film's efficiency would be 6.0%.", "With an empty 5f shell, the real absorption can begin far under HSE06's gap. UO₃'s begins about 1 eV under it (Wei et al., Chem. Sci. 16, 6744, 2025), and uranyl salts absorb from 2.5 eV (Skrodzki et al., Sci. Rep. 8, 11629, 2018), though our HSE06 gives UO₂F₂ a gap of 5.0 eV. If p, d or f levels of uranium form a band edge, spin–orbit coupling mixes them, which can brighten a weak or forbidden transition, though not one that parity forbids. The 4f electrons of Tm are held in the core, so every transition from or to them is missing, and the real crystal can absorb light below these onsets. r²SCAN misplaces the f levels of uranium, so the transitions from or to them are unreliable.", "Spin–orbit coupling, which is left out, narrows the least direct gap by an estimated 0.21 eV, and may move the onsets by as much. The Abbe number would be lower, with the edge so near to blue light.", "The remaining notes are on the crystal's structure and ground state.", "The ground state's band edges weren't searched for again with spin–orbit coupling, so its gap with that may be too wide."]}, "run_times": {"this_property": ["Our DFT code, HSE06 single point with band energies (12 atoms, 4×4×4 k-mesh, bands at 4 k-points): 88 s on 16 vCPUs (Intel Xeon).", "Our DFT code, r²SCAN single point with independent-particle optics (12 atoms, 96 k-points, 48-point k-mesh for the optics, 123 bands, k·p interpolation between the k-points): 77 s on 4 vCPUs (Intel Xeon).", "Our DFT code, r²SCAN single point with independent-particle optics (12 atoms, 96 k-points, 1 k-point for the optics, 55 empty bands): 28 s on 4 vCPUs (Intel Xeon).", "Together these used 30 vCPU-minutes."]}}